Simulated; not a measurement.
{"formula": "Ga4GeSb2Te", "space_group": "I-42m", "property": "band gap", "method": {"name": "HSE06, without phonons or spin–orbit coupling, but for the values that name the coupling", "program": "dft"}, "notes": ["The change that spin–orbit coupling makes to the gap is from HSE06 made self-consistent with it.", "In our tests on 16 gaps under 4 eV, HSE06 with the coupling was 0.2 eV narrower than measured on average, and it can be 1 eV narrower in an ionic crystal.", "Coordinates of k are in the reciprocal axes of the conventional cell.", "The remaining notes are on the crystal's structure and ground state.", "The ground state's two gaps alone don't show whether spin–orbit coupling has inverted the bands."], "structure": {"cell": {"a": 6.023, "c": 12.047}, "sites": [["Ga", "8i", 0.228, 0.228, 0.1222], ["Ge", "2a", 0, 0, 0], ["Sb", "4d", 0, 0.5, 0.25], ["Te", "2b", 0, 0, 0.5]], "relaxed_in": "r²SCAN+rVV10", "starting_structure": "a calculated one, made by putting other elements into a structure from the Materials Project or the Crystallography Open Database and relaxing it with the learned potential PET-OMat"}, "values": {"band_gap_eV": 0.91, "gap_type": "direct", "valence_top_at": "Γ", "conduction_bottom_at": "Γ", "least_direct_gap_eV": 0.91, "band_gap_with_spin_orbit_eV": 0.69, "least_direct_gap_with_spin_orbit_eV": 0.69}, "ground_state": {"method": "r²SCAN+rVV10", "program": "dft", "energy_above_hull_meV_per_atom": 5, "band_gap_eV": 0.56, "band_gap_with_spin_orbit_eV": 0.36, "magnetic_order": "none"}, "notes_on_the_results": {"notes": ["The conduction bands are as low at the zone-boundary point k = (0.5, 0.5, 0), to within 0.01 eV."], "on_the_method": {"known_error": "In our tests on 27 semiconductors to which it gave under 1 eV, HSE06 missed the measured gap by 0.2 eV on average."}}, "run_times": {"this_property": ["HSE06 single point with band energies (8 atoms, 75 k-points, bands at 1 k-point): 40 s on 16 vCPUs (AMD EPYC).", "HSE06+SOC single point with band energies (8 atoms, 75 k-points, bands at 1 k-point): 1.8 min on 32 vCPUs (AMD EPYC).", "Together these used 69 vCPU-minutes."]}}